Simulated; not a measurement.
{"title": "CH₃* → CH₃(g), at a surface C atom at a step's edge on otherwise H-covered 4H-SiC(0001) with bilayer steps", "sort": "desorption of a radical", "process": "epitaxy on 4H-SiC from the vapour, or its doping, pretreatment or contamination", "equation": "CH₃* → CH₃(g)", "surface": "H-covered 4H-SiC(0001) with bilayer steps: the face that ends in Si, with a strip of the top bilayer, four zigzag chains wide, that runs along ⟨11-20⟩ and repeats every eight. The slab is two atomic layers thinner between the strips. The site is at the edge that ends in atoms with one dangling bond each. At the other edge, a top atom of Si is bonded to the lower terrace, and one of C bears two H. The terraces are far narrower than an off-axis wafer's, and only one of the polytype's two sorts of bilayer is on top. Each dangling bond bears H, except at the reacting site. The site is two neighbouring atoms of a step's edge (C and C), of which the first bears CH₃ and the second H. The step takes place at the first of those two atoms. In the equation, * marks a group on the surface.", "series": [{"series": "desorption of a radical, as the face changes (reaction: CH₃* → CH₃(g); crystal: 4H-SiC; cover of the other sites: H; other atom's group: H)", "what_changes": "the face", "here": "(0001) with bilayer steps, at a surface C atom at a step's edge"}, {"series": "desorption of a radical, as the reaction changes (crystal: 4H-SiC; face: (0001) with bilayer steps; cover of the other sites: H; other atom's group: H; at a surface C atom at a step's edge)", "what_changes": "the reaction", "here": "CH₃* → CH₃(g)"}], "method": {"slab": "The slab has 6 atomic layers, and was built at the bulk's r²SCAN+rVV10 lattice constants. Its lowest two layers are held, as is the underside's ending of H. The top's reconstruction and cover were chosen, and weren't tested against others. For this record DFT relaxed all but the 96 held atoms of the slab's 227 (Si₈₀C₈₁H₆₆), in a periodic cell of 12.30 by 21.30 Å at 90° (2.62 nm²) that is 20 Å high.", "dft": "Plane-wave PAW DFT in our DFT code, with a cutoff of 510 eV (around which the plane waves fade out), the single k-point (0.25, 0.25), Gaussian smearing of 0.02 eV and a dipole correction. Each gas is one molecule in a box, at the same cutoff. Structures were converged on r²SCAN+rVV10's own forces, to 0.03 eV/Å unless a doubt says otherwise, by our optimiser, in which a learned potential only chooses the next point. Each energy is then a single point with a search for lower electronic states, magnetic ones included. The values in HSE06-D3(BJ), rev-vdW-DF2, RPBE and ωB97M-V are such single points on r²SCAN+rVV10's structures, and not those methods' own minima or saddles. RPBE has no dispersion term, so can put a state that dispersion binds, as it does a large adsorbed molecule, far too high.", "search": "Where a state's sites or forms were searched, that was done with the potential PET-MAD (PET-MAD-S 1.6, learned from r²SCAN without spin), with D3(BJ) added. DFT relaxed the lowest few, and its lowest is given, passing over any that were seen to have split or swapped atoms. A lower form may exist."}, "known_errors": ["Too few measurements were found to check this sort of step. Against the measured barrier to methyl's desorption from GaAs(001), whose face and coverage needn't be ours, r²SCAN+rVV10 was 0.37 eV too low (19% of its size). On the same structures the error was 0.26 eV (13%) in HSE06-D3(BJ), 0.36 eV (18%) in rev-vdW-DF2, 0.74 eV (38%) in RPBE.", "On our structures, mostly of non-metals, VASP's single points repeated 133 of r²SCAN+rVV10's barriers to 0.008 eV on average (1% of their mean size), and 159 reaction energies to 0.012 eV (1%). A finer k-mesh moved such values by under 0.01 eV on average (under 1%), and by 0.17 eV at most.", "Energies are electronic ones, extrapolated to no smearing, with no zero-point, thermal or entropy terms and no spin–orbit coupling. They hold for this slab and coverage, and the slab's size wasn't varied for this case."], "values": [{"quantity": "desorption energy", "definition": "The energy that it takes to break the C–C bond and carry the radical to the gas, with the surface relaxed before and after. No path between the two was calculated.", "eV": {"r²SCAN+rVV10": 3.2, "HSE06-D3(BJ)": 3.53, "rev-vdW-DF2": 3.46, "RPBE": 2.79, "ωB97M-V": 3.66}, "agreement": "The slab's 4 methods with dispersion agree on the sign, and span 0.46 eV, or 14% of r²SCAN+rVV10's value. RPBE, without dispersion, has the same sign as r²SCAN+rVV10."}], "states": {"about": "All of these are r²SCAN+rVV10's, unless a key names another method. An atom's number is its place in the cell, and a bonded neighbour is any atom within about 1.3 times the sum of the covalent radii, which at a saddle can be a mere contact. Bader's charges are left out where their basins were doubtful, and on a slab with covalent bonds between like atoms, where their signs can mislead. Löwdin's are on another scale, and are too positive by the electrons that their orbitals miss, as their mean shows. Atoms' moments are Hirshfeld's. A slab's gap and edges are those of the whole thin slab at its k-points, surface states and underside included, so they aren't the material's own. Those points omit Γ, so they can overstate even the slab's gap, and serve only to compare states. Where a molecule has no bound empty level, its LUMO is a state of its box. The dipole is the whole cell's, and is positive where its positive end is on top.", "each": [{"state": "the surface before", "formula": "Si₈₀C₈₁H₆₆", "forms_relaxed_by_dft": 2, "bonded_neighbours_Å": {"C30": "C224 1.56, Si14 1.88, Si15 1.88, Si46 1.92", "C224": "H227 1.09, H225 1.09, H226 1.09, C30 1.56"}, "loewdin_charges_e": {"C30": -0.73, "C224": -0.44, "mean of all atoms": 0.04}, "gap_eV": {"r²SCAN+rVV10": 3.36, "HSE06-D3(BJ)": 3.98}, "band_edges_from_the_vacuum_eV": {"r²SCAN+rVV10": {"highest_filled": -5.92, "lowest_empty": -2.56}, "HSE06-D3(BJ)": {"highest_filled": -6.31, "lowest_empty": -2.32}}, "dipole_e_Å": -2.35, "positions_Å": "Si14 3.07 8.72 12.75; Si15 6.15 8.72 12.75; C30 4.61 9.65 12.21; Si46 4.61 9.77 10.30; C224 4.61 10.89 13.16; H225 3.74 11.53 13.03; H226 4.61 10.56 14.20; H227 5.48 11.53 13.02"}, {"state": "the surface after", "formula": "Si₈₀C₈₀H₆₃", "forms_relaxed_by_dft": 2, "bonded_neighbours_Å": {"C30": "Si15 1.85, Si14 1.85, Si46 1.85"}, "loewdin_charges_e": {"C30": -0.78, "mean of all atoms": 0.04}, "moments_muB": {"cell": 1.0, "C30": 0.61}, "gap_eV": {"r²SCAN+rVV10": 1.69, "HSE06-D3(BJ)": 2.38}, "band_edges_from_the_vacuum_eV": {"r²SCAN+rVV10": {"highest_filled": -5.94, "lowest_empty": -4.25}, "HSE06-D3(BJ)": {"highest_filled": -6.32, "lowest_empty": -3.94}}, "dipole_e_Å": -2.4, "positions_Å": "Si14 3.06 8.78 12.76; Si15 6.16 8.78 12.76; C30 4.61 9.50 12.06; Si46 4.61 9.75 10.23"}, {"state": "CH₃ in the gas", "formula": "CH₃", "bonded_neighbours_Å": {"C1": "H4 1.08, H3 1.08, H2 1.08"}, "loewdin_charges_e": {"C1": -0.48, "mean of all atoms": 0.04}, "moments_muB": {"molecule": 1.0, "C1": 0.82}, "homo_lumo_gap_eV": {"r²SCAN+rVV10": 3.84, "HSE06-D3(BJ)": 4.4}}]}, "run_times": ["relaxations with the learned potential PET-MAD and D3(BJ), 2 runs (223 to 227 atoms): 38 to 56 s each on 8 vCPUs (AMD EPYC).", "r²SCAN+rVV10 relaxation in our DFT code, with the learned potential PET-MAD choosing the steps, 4 runs (223 to 227 atoms): 74 to 342 s each on 16 vCPUs (AMD EPYC, Intel Xeon).", "r²SCAN+rVV10 single point in our DFT code, with a search for lower electronic states, 4 runs (223 to 227 atoms): 102 to 157 s each on 16 vCPUs (AMD EPYC).", "rev-vdW-DF2 single point in our DFT code, with a search for lower electronic states, 2 runs (223 to 227 atoms): 87 to 142 s each on 16 vCPUs (AMD EPYC).", "RPBE single point in our DFT code, with a search for lower electronic states, 2 runs (223 to 227 atoms): 63 to 127 s each on 16 vCPUs (AMD EPYC).", "HSE06-D3(BJ) single point in our DFT code, with a search for lower electronic states, 2 runs (223 to 227 atoms): 21 to 23 s each on one H200.", "ωB97M-V single point in our DFT code, with a search for lower electronic states, 2 runs (223 to 227 atoms): 71 to 84 s each on one H200.", "r²SCAN+rVV10 relaxation of a molecule in our DFT code, with the learned potential PET-MAD choosing the steps (4 atoms): 38 s on 8 vCPUs (AMD EPYC).", "r²SCAN+rVV10 single point of a molecule in our DFT code, with a search for lower electronic states (4 atoms): 19 s on 8 vCPUs (AMD EPYC).", "rev-vdW-DF2 single point of a molecule in our DFT code, with a search for lower electronic states (4 atoms): 12 s on 8 vCPUs (AMD EPYC).", "RPBE single point of a molecule in our DFT code, with a search for lower electronic states (4 atoms): 8 s on 8 vCPUs (AMD EPYC).", "HSE06-D3(BJ) single point of a molecule in our DFT code, with a search for lower electronic states (4 atoms): 12 s on 8 vCPUs (AMD EPYC).", "ωB97M-V single point of a molecule in our DFT code, with a search for lower electronic states (4 atoms): 27 s on 8 vCPUs (AMD EPYC)."]}